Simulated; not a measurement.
{"formula": "BiSc3(BO3)4", "space_group": "R32", "property": "Seebeck coefficient against doping and temperature", "of": {"carriers": "electrons"}, "method": {"name": "Boltzmann equation at a constant relaxation time, on HSE06's bands with spin–orbit coupling, as our own script fitted them to its levels and r²SCAN's", "program": "The DFT code and BoltzTraP2 26.3.1", "known_error": "In our only tests with gaps over 1 eV in r²SCAN, on three oxides and TiCoSb, whose gaps reach 2.2 eV, it fell short of all 14 measured coefficients, typically by a third."}, "notes": ["BoltzTraP2 interpolated the bands from 102 k-points that symmetry leaves distinct, and misses further points near the edges by about 1 meV.", "Each mass is that of one parabolic band with as many electrons and the same conductivity or Seebeck coefficient.", "The values without an axis are for grains of all orientations side by side.", "While one sign of carrier conducts, the coefficient depends on how the relaxation time changes with energy, and not on its length. The second set of values has scattering in proportion to the density of states, which in doped crystals missed measurements by more, nearly always falling short, and sometimes had the wrong sign.", "The highest power factor is sought among the dopings of 10¹⁷ to 10²¹ per cm³ that give the coefficient the carriers' own sign, and leave the Fermi level within 0.5 eV of the gap.", "Doping only moves the Fermi level in the static crystal's bands, which is crude at 10²¹ per cm³. Phonon drag and polarons are left out, and whether the crystal can be so doped or so heated isn't calculated.", "The remaining notes are on the crystal's structure and ground state.", "With spin–orbit coupling a gap in r²SCAN is usually too narrow, so it needn't be nearer the real one than the gap without."], "structure": {"cell": {"a": 9.813, "c": 7.91}, "sites": [["Bi", "3a", 0, 0, 0], ["Sc", "9d", 0.5478, 0, 0], ["B", "3b", 0, 0, 0.5], ["B", "9e", 0.4525, 0, 0.5], ["O", "9e", 0.5921, 0, 0.5], ["O", "9e", 0.8597, 0, 0.5], ["O", "18f", 0.019, 0.2108, 0.179]], "relaxed_in": "r²SCAN", "starting_structure": "a calculated one from the Alexandria database"}, "values": {"net_doping_per_cm3": [1e+18, 1e+19, 1e+20, 1e+21], "seebeck_coefficient_microvolt_per_K": {"300 K": [-669, -472, -280, -118], "600 K": [-752, -554, -357, -163], "900 K": [-779, -581, -382, -182]}, "seebeck_coefficient_with_scattering_by_density_of_states_microvolt_per_K": {"300 K": [-580, -383, -195, -75], "600 K": [-705, -507, -313, -146], "900 K": [-770, -572, -375, -192]}, "seebeck_coefficient_by_axis_microvolt_per_K": {"a": {"300 K": [-681, -483, -291, -118], "600 K": [-755, -557, -359, -163], "900 K": [-780, -581, -383, -182]}, "c": {"300 K": [-648, -450, -259, -115], "600 K": [-747, -549, -352, -164], "900 K": [-778, -580, -381, -183]}}, "conductivity_over_relaxation_time_1e18_per_ohm_m_s": {"300 K": [0.0076, 0.076, 0.73, 5.9], "600 K": [0.0056, 0.056, 0.55, 4.9], "900 K": [0.0046, 0.046, 0.45, 4.1]}, "conductivity_over_relaxation_time_by_axis_1e18_per_ohm_m_s": {"a": {"300 K": [0.0073, 0.073, 0.72, 6.2], "600 K": [0.0057, 0.057, 0.56, 5.1], "900 K": [0.0047, 0.047, 0.46, 4.2]}, "c": {"300 K": [0.0082, 0.081, 0.77, 5.3], "600 K": [0.0054, 0.054, 0.53, 4.6], "900 K": [0.0044, 0.044, 0.43, 3.9]}}, "fermi_level_above_the_conduction_band_bottom_eV": {"300 K": [-0.13, -0.07, -0.01, 0.07], "600 K": [-0.33, -0.22, -0.1, 0.04], "900 K": [-0.55, -0.37, -0.19, 0.0]}, "conductivity_mass_in_electron_masses": {"300 K": [3.7, 3.7, 3.9, 4.7], "600 K": [5.0, 5.0, 5.1, 5.7], "900 K": [6.2, 6.2, 6.2, 6.8]}, "seebeck_mass_in_electron_masses": {"300 K": [3.9, 3.9, 4.0, 4.4], "600 K": [3.7, 3.7, 3.7, 3.5], "900 K": [3.0, 3.0, 3.0, 2.7]}, "highest_power_factor_over_relaxation_time_1e10_W_per_m_K2_s": {"300 K": 8.6, "600 K": 13, "900 K": 14}, "doping_at_that_power_factor_per_cm3": {"300 K": 6e+20, "600 K": 8e+20, "900 K": 9e+20}, "seebeck_coefficient_at_that_power_factor_microvolt_per_K": {"300 K": -149, "600 K": -182, "900 K": -192}, "gap_of_these_bands_eV": 4.14}, "ground_state": {"method": "r²SCAN", "program": "dft", "energy_above_hull_meV_per_atom": 0, "magnetic_order": "none"}, "notes_on_the_results": {"notes": ["The bands are r²SCAN's, corrected by a fit to HSE06's own levels at 36 k-points. Near the edges the fit misses a point that is left out of it by about 7 meV, on average.", "The bands have a gap of 4.14 eV, against a gap of 3.28 eV in r²SCAN with spin–orbit coupling.", "Within 0.3 eV of their bottom, the conduction bands have minima at a point near k = (0, 1, 0.08) (2 valleys, in one spin–orbit branch) and at a point near k = (0.01, 0, 0.89) (2 valleys, in one spin–orbit branch, 0.09 eV higher). Here k is in the reciprocal axes of the conventional cell. Valleys with a barrier of under 15 meV between them count as one. Where the coupling parts the spins, a valley that is named for a point may lie beside it.", "The remaining notes are on the crystal's structure and ground state.", "Without spin–orbit coupling, a wide gap in r²SCAN of an oxide of Bi is typically within about 10% of the measured edge of absorption."]}, "run_times": {"this_property": ["r²SCAN+SOC single point with band energies, 4 runs (20 atoms, 54 k-points): from 14 s (bands at 10 k-points) to 57 s (bands at 98 k-points) on 16 vCPUs (Intel Xeon), summing to 2.0 min.", "Gaussian-process model of a hybrid's correction to the bands, 3 runs: 1 s each on 4 vCPUs (AMD EPYC), summing to 3 s.", "HSE06+SOC single point with band energies, 3 runs (20 atoms, 3×3×3 k-mesh, light settings): from 3.3 min to 7.2 min (both of those: bands at 9 k-points) on 16 vCPUs, summing to 16 min.", "BoltzTraP2, band interpolation and Boltzmann transport (20 atoms, 14 bands, 102 irreducible k-points): 5 s on 4 vCPUs (AMD EPYC).", "BoltzTraP2, band interpolation and search for valleys (20 atoms, 14 bands, 102 irreducible k-points): 2 s on 4 vCPUs (AMD EPYC).", "Together these used 4.8 vCPU-hours."]}}